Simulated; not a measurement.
{"formula": "YNiZn", "space_group": "Pmma", "property": "plasma frequency and Fermi velocity", "method": {"name": "r²SCAN", "program": "The DFT code and BoltzTraP2 26.3.1", "known_error": "In our tests on 28 metals, its plasma frequencies missed the measured ones by 13% in the median and were mostly too high, most of all in the magnets Fe and FeSn, at 1.7 and 2.6 times the measured."}, "notes": ["BoltzTraP2 interpolated the bands from 788 irreducible k-points. The sums over the Fermi surface are at 300 K, without spin–orbit coupling. The plasma frequency is Drude's, unscreened. All electrons are taken to have one mean free path λ, which isn't calculated. Correlations that make electrons heavier are left out."], "caution": "The crystal's structure or ground state is in some doubt; see the notes after the results.", "values": {"plasma_frequency_eV": 3.49, "rms_fermi_velocity_1e5_m_per_s": 3.65, "resistivity_times_mean_free_path_1e-16_ohm_m2": 15.9, "lowest_plasma_frequency_eV": 2.66, "highest_plasma_frequency_eV": 4.18, "resistivity_times_mean_free_path_along_best_axis_1e-16_ohm_m2": 10.8, "resistivity_times_mean_free_path_along_worst_axis_1e-16_ohm_m2": 25.9}, "structure": {"cell": {"a": 12.123, "b": 3.81, "c": 6.962}, "sites": [["Y", "2e", 0.25, 0, 0.13], ["Y", "4i", 0.0442, 0, 0.7448], ["Ni", "2e", 0.25, 0, 0.5481], ["Ni", "4j", 0.0912, 0.5, 0.0484], ["Zn", "2f", 0.25, 0.5, 0.7833], ["Zn", "4j", 0.1363, 0.5, 0.419]], "relaxed_in": "r²SCAN", "starting_structure": "a calculated one from the Alexandria database"}, "ground_state": {"method": "r²SCAN", "program": "dft", "energy_above_hull_meV_per_atom": 15, "magnetic_order": "none"}, "notes_on_the_results": {"notes": ["The plasma frequency is 4.18 eV along b, 3.44 along a and 2.66 along c, with a root mean square of 3.49. On their own k-mesh, these sums have 0.62 states per eV and atom at the Fermi level.", "The resistivity times λ is 10.8 × 10⁻¹⁶ Ω m² along b, 17.4 along a and 25.9 along c, with a harmonic mean of 15.9.", "The remaining notes are on the crystal's structure and ground state.", "The crystal lies 15 meV per atom above another structure of this formula, one built by analogy with a form of YPdZn, in space group Pnma."]}, "run_times": {"this_property": ["r²SCAN single point with band energies, 7 runs (18 atoms, 150 k-points): from 10 s (bands at 54 k-points) to 35 s (bands at 788 k-points) on 16 vCPUs (AMD EPYC), summing to 2.4 min.", "BoltzTraP2, band interpolation and Boltzmann transport, 4 runs (18 atoms, 14 bands): from 4 s (54 irreducible k-points) to 8 s (788 irreducible k-points) on 4 vCPUs (AMD EPYC), summing to 21 s.", "Together these used 40 vCPU-minutes."]}}